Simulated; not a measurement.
{"formula": "TmPt2Si2", "space_group": "I4/mmm", "property": "Bader charges", "method": {"name": "r²SCAN, with Bader's analysis of the density", "program": "our DFT code", "known_error": "In our tests on ten compounds of lanthanides with 4f in the core, our DFT code's charge on the lanthanide was 0.03 to 0.08 e higher than VASP's, and no other element's differed by more."}, "notes": ["A Bader charge is not an oxidation state: in a salt it's usually smaller, and in an alloy it also counts how the atoms share the space.", "Our own script averages the atoms' charges, and gives any maximum of the density on a bond between two like atoms of a non-metal or metalloid to those atoms.", "Electrons between the atoms, as in an electride, count as an atom's unless the density has a maximum there.", "The values leave out spin–orbit coupling.", "The remaining notes are on the crystal's structure and ground state.", "A real form can lie above another if it is made at high pressure or temperature. DFT can also misrank two forms, as r²SCAN puts rutile above anatase, and hcp Co above bcc.", "Tm is calculated as trivalent, with its 4f electrons held in the core, so their moment and levels are left out. Its PAW file is pslibrary's, regenerated with an added f projector that was set by agreement with VASP.", "The ground state's values with spin–orbit coupling are our DFT code's without it, plus the changes that VASP finds in r²SCAN, since our DFT code can't add it with our PAW files that hold 4f electrons in the core."], "caution": "The crystal's structure or ground state is in some doubt; see the notes after the results.", "values": {"mean_charges_e": {"Tm": 1.75, "Pt": -1.39, "Si": 0.52}, "mean_basin_volumes_Å3": {"Tm": 14.9, "Pt": 21.4, "Si": 13.1}}, "structure": {"cell": {"a": 4.147, "c": 9.767}, "sites": [["Tm", "2a", 0, 0, 0], ["Pt", "4d", 0, 0.5, 0.25], ["Si", "4e", 0, 0, 0.3825]], "relaxed_in": "r²SCAN", "starting_structure": "a measured one from the Crystallography Open Database"}, "ground_state": {"method": "r²SCAN", "program": "our DFT code", "energy_above_hull_meV_per_atom": 65, "magnetic_order_without_4f_moments": "none"}, "notes_on_the_results": {"notes": ["The remaining notes are on the crystal's structure and ground state.", "The crystal lies 65 meV per atom above another structure of this formula, one built by analogy with a form of ErPt₂Si₂, in space group P4/nmm."]}, "run_times": {"this_property": ["Our DFT code, r²SCAN single point with Bader charges (5 atoms, 1,125 k-points): 19 s on 4 vCPUs (AMD EPYC)."]}}